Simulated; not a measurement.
{"formula": "Cs2TlVSe4", "space_group": "I-42m", "property": "relaxed structure and formation energy", "method": {"name": "r²SCAN+rVV10", "program": "our DFT code"}, "notes": ["A learned potential took the relaxation's first steps, and DFT finished it. No distortion of lower symmetry was looked for, except any that an order of spins or orbitals brings, so the crystal may be unstable against one.", "The values with spin–orbit coupling rest on a further run, with no atom moved. All the others leave it out. In our tests on six compounds, our DFT code and VASP differed by 0.01 eV per atom on average in the coupling's effect on the formation energy.", "The hull is built from a list of measured and predicted phases of these elements, in the same method. Most of those were relaxed by a learned potential and then loosely by DFT, which in a few left the potential's cell as it was.", "In our tests the cohesive energies of 22 transition metals missed by 0.4 eV per atom on average, and a compound carries its elements' errors in proportion.", "Without spin–orbit coupling, which lowers free atoms of Tl, Pb, Bi and Po, the cohesive energy is too high.", "The formation energy is relative to bcc Cs, hcp Tl, bcc V and trigonal Se.", "Our list of phases has no other structure of this formula, so none was compared.", "The gap in r²SCAN+rVV10 is typically 20 to 30% too narrow, by our tests."], "values": {"formation_energy_eV_per_atom": -1.063, "energy_above_hull_meV_per_atom": 33, "cohesive_energy_eV_per_atom": 3.52, "band_gap_eV": 1.77, "gap_is_direct": false, "least_direct_gap_eV": 1.89, "density_g_per_cm3": 5.03, "volume_Å3_per_atom": 34.52, "magnetic_order": "none", "formation_energy_with_spin_orbit_eV_per_atom": -1.049, "band_gap_with_spin_orbit_eV": 1.75, "least_direct_gap_with_spin_orbit_eV": 1.84, "dimensions_of_bonding": 3, "is_polar": false, "nearest_neighbours_Å": {"V–Se": 2.29, "Tl–Se": 3.05, "Cs–Se": 3.51}, "neighbours": {"Cs": "8 Se (4 at 3.51 and 4 at 4.05 Å) and 2 Cs at 3.85 Å", "Tl": "4 Se at 3.05 Å [TlSe₄, with angles of 73 and 130°]", "V": "4 Se at 2.29 Å [VSe₄ tetrahedron, angles 105 to 112°]", "Se": "1 V at 2.29 Å, 1 Tl at 3.05 Å (V–Se–Tl 91°) and 4 Cs (2 at 3.51 and 2 at 4.05 Å)"}, "shortest_distances_of_other_pairs_Å": {"Tl–V": 3.85}, "lowest_mixture_of_other_formulas": [{"formula": "Cs3VSe4", "space_group": "Pnma", "share_of_atoms": 0.667, "formation_energy_eV_per_atom": -1.328, "structure_is_from": "Alexandria"}, {"formula": "Tl3VSe4", "space_group": "I-43m", "share_of_atoms": 0.333, "formation_energy_eV_per_atom": -0.632, "structure_is_from": "the Materials Project"}], "energy_above_that_mixture_meV_per_atom": 33}, "structure": {"cell": {"a": 8.472, "c": 7.696}, "sites": [["Cs", "4c", 0, 0.5, 0], ["Tl", "2a", 0, 0, 0], ["V", "2b", 0, 0, 0.5], ["Se", "8i", 0.1513, 0.1513, 0.3189]], "relaxed_in": "r²SCAN+rVV10", "before_relaxation": {"source": "a calculated one from the Open Quantum Materials Database", "space_group": "I-42m", "cell": {"a": 8.59, "c": 7.862}, "sites": [["Cs", "4c", 0, 0.5, 0], ["Tl", "2a", 0, 0, 0], ["V", "2b", 0, 0, 0.5], ["Se", "8i", 0.1495, 0.1495, 0.3207]]}}, "notes_on_the_results": {"notes": ["Through its 4 Se, Tl shares edges with 2 V. Through its 4 Se, V shares edges with 2 Tl. That count leaves out Cs.", "No moments survive from a start with parallel spins.", "The band gap is indirect, from the zone-boundary point k = (0.5, 0, 0.5) to the zone-boundary point k = (1, 0, 0). The least direct gap lies at the zone-boundary point k = (1, 0, 0). Here k is in the reciprocal axes of the conventional cell."], "on_the_method": {"known_error": "On compounds with a large volume per atom in our tests, it missed measured formation enthalpies by 0.06 eV per atom and volumes by 1.7% on average. Its competing phases and elements may have used any of our builds. Put on one zero, their energies agreed within 0.13 meV per atom in nine of ten, but about one magnetic run in fifty ended in another state."}}, "run_times": {"relaxation_and_ground_state": ["The learned potential PET-OMat, first guess at the structure, which DFT may not use (8 atoms): 7 s on 4 vCPUs (Intel Xeon).", "Our DFT code, r²SCAN+rVV10 single point, 3 runs (8 atoms): from 8 s (3×3×3 k-mesh) to 35 s (192 k-points) on 4 vCPUs (Intel Xeon), summing to 63 s.", "Our DFT code, r²SCAN+rVV10 relaxation (8 atoms, 32 k-points, 6 steps): 21 s on 4 vCPUs (Intel Xeon).", "Our DFT code, r²SCAN+rVV10 single point with band energies, 2 runs (8 atoms, 32 k-points): 19 s (bands at 38 k-points) and 20 s (bands at 36 k-points) on 4 vCPUs (Intel Xeon).", "Our DFT code, r²SCAN+rVV10+SOC single point with band energies (8 atoms, 3×3×3 k-mesh, bands at 9 k-points): 17 s on 16 vCPUs (Intel Xeon).", "Together these used 13 vCPU-minutes."]}}